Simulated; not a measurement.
{"formula": "Na3Fe(NH3)(CN)5·7H2O", "space_group": "P-1", "property": "electric field gradients and quadrupole couplings", "method": {"name": "r²SCAN+rVV10", "program": "dft", "known_error": "In our tests on 74 crystals, 83 quadrupole couplings of various elements lay typically 10% from the measured ones, and within 25% four times in five, though small ones can be far off."}, "notes": ["The gradients are for atoms at rest. Vzz is the tensor's principal value of largest size. A coupling is the size of eQVzz/h, for the isotope's tabulated quadrupole moment Q (Stone, IAEA, INDC(NDS)-0833, 2021). A site's number counts its element's sites in the structure's order.", "Our tests had no ²H, and no ¹⁴N in a molecule. Where water or a CH₃, NH₃ or NH₄ group turns, a measured coupling is an average, and can be far smaller.", "The remaining notes are on the crystal's structure and ground state.", "The gap in r²SCAN+rVV10 is typically 20 to 30% too narrow, by our tests."], "caution": "Some of these results are doubtful; see the notes after them.", "structure": {"cell": {"a": 8.135, "b": 9.379, "c": 11.165, "alpha": 92.97, "beta": 102.44, "gamma": 114.12}, "sites": [["Na", "2i", 0.0052, 0.0781, 0.2612], ["Na", "2i", 0.0366, 0.3348, 0.9525], ["Na", "2i", 0.3659, 0.1273, 0.6504], ["Fe", "2i", 0.3476, 0.6215, 0.6555], ["C", "2i", 0.1355, 0.4938, 0.7056], ["C", "2i", 0.2304, 0.7537, 0.6028], ["C", "2i", 0.4428, 0.2481, 0.397], ["C", "2i", 0.4465, 0.7381, 0.8095], ["C", "2i", 0.4659, 0.4933, 0.7078], ["O", "2i", 0.0844, 0.1462, 0.6433], ["O", "2i", 0.0808, 0.3161, 0.1735], ["O", "2i", 0.1323, 0.9468, 0.1342], ["O", "2i", 0.2219, 0.6242, 0.0406], ["O", "2i", 0.3111, 0.3431, 0.9359], ["O", "2i", 0.3206, 0.0238, 0.84], ["O", "2i", 0.3357, 0.8698, 0.3312], ["N", "2i", 0.0036, 0.4174, 0.7395], ["N", "2i", 0.1567, 0.8362, 0.5761], ["N", "2i", 0.238, 0.4844, 0.4823], ["N", "2i", 0.3119, 0.1676, 0.4296], ["N", "2i", 0.4556, 0.5835, 0.2561], ["N", "2i", 0.4923, 0.1889, 0.0892], ["H", "2i", 0.0038, 0.1409, 0.5626], ["H", "2i", 0.0245, 0.383, 0.198], ["H", "2i", 0.2158, 1.0191, 0.092], ["H", "2i", 0.0931, 0.2376, 0.6932], ["H", "2i", 0.0971, 0.4407, 0.4536], ["H", "2i", 0.2134, 0.3863, 0.2025], ["H", "2i", 0.2294, 0.7668, 0.3214], ["H", "2i", 0.2188, 0.9299, 0.202], ["H", "2i", 0.2675, 0.3888, 0.4802], ["H", "2i", 0.2896, 0.5461, 0.4163], ["H", "2i", 0.3217, 0.9389, 0.3921], ["H", "2i", 0.306, 0.6818, 0.9919], ["H", "2i", 0.3037, 0.6231, 0.1182], ["H", "2i", 0.3697, 0.9452, 0.8474], ["H", "2i", 0.3744, 0.0871, 0.9225], ["H", "2i", 0.3825, 0.3045, -0.0042], ["H", "2i", 0.3909, 0.391, 0.8825]], "relaxed_in": "r²SCAN+rVV10", "starting_structure": "a measured one from the Crystallography Open Database"}, "values": {"sites": {"Na1": {"Vzz_1e21_V_per_m2": -0.87, "asymmetry": 0.94, "Vzz_axis": "towards a neighbouring O", "isotope": "23Na", "quadrupole_coupling_size_MHz": 2.2, "highest_NQR_line_MHz": 1.25}, "Na2": {"Vzz_1e21_V_per_m2": -1.2, "asymmetry": 0.28, "Vzz_axis": "towards a neighbouring O", "isotope": "23Na", "quadrupole_coupling_size_MHz": 3.03, "highest_NQR_line_MHz": 1.53}, "Na3": {"Vzz_1e21_V_per_m2": 0.68, "asymmetry": 0.94, "Vzz_axis": "towards a neighbouring N", "isotope": "23Na", "quadrupole_coupling_size_MHz": 1.7, "highest_NQR_line_MHz": 0.967}, "Fe": {"Vzz_1e21_V_per_m2": 4.06, "asymmetry": 0.14}, "C1": {"Vzz_1e21_V_per_m2": -6.64, "asymmetry": 0.04}, "C2": {"Vzz_1e21_V_per_m2": -6.49, "asymmetry": 0.02}, "C3": {"Vzz_1e21_V_per_m2": -6.58, "asymmetry": 0.05}, "C4": {"Vzz_1e21_V_per_m2": -6.54, "asymmetry": 0.02}, "C5": {"Vzz_1e21_V_per_m2": -6.7, "asymmetry": 0.03}, "O1": {"Vzz_1e21_V_per_m2": -14.2, "asymmetry": 0.83, "isotope": "17O", "quadrupole_coupling_size_MHz": 8.76, "highest_NQR_line_MHz": 2.38}, "O2": {"Vzz_1e21_V_per_m2": -14.2, "asymmetry": 0.81, "isotope": "17O", "quadrupole_coupling_size_MHz": 8.77, "highest_NQR_line_MHz": 2.39}, "O3": {"Vzz_1e21_V_per_m2": -13.8, "asymmetry": 0.84, "isotope": "17O", "quadrupole_coupling_size_MHz": 8.55, "highest_NQR_line_MHz": 2.32}, "O4": {"Vzz_1e21_V_per_m2": -14.4, "asymmetry": 0.79, "isotope": "17O", "quadrupole_coupling_size_MHz": 8.89, "highest_NQR_line_MHz": 2.43}, "O5": {"Vzz_1e21_V_per_m2": -14.9, "asymmetry": 0.79, "isotope": "17O", "quadrupole_coupling_size_MHz": 9.2, "highest_NQR_line_MHz": 2.52}, "O6": {"Vzz_1e21_V_per_m2": -13.6, "asymmetry": 0.81, "isotope": "17O", "quadrupole_coupling_size_MHz": 8.42, "highest_NQR_line_MHz": 2.3}, "O7": {"Vzz_1e21_V_per_m2": -13.4, "asymmetry": 0.88, "isotope": "17O", "quadrupole_coupling_size_MHz": 8.28, "highest_NQR_line_MHz": 2.23}, "N1": {"Vzz_1e21_V_per_m2": -6.3, "asymmetry": 0.12, "isotope": "14N", "quadrupole_coupling_size_MHz": 3.11, "highest_NQR_line_MHz": 2.43}, "N2": {"Vzz_1e21_V_per_m2": -6.37, "asymmetry": 0.04, "isotope": "14N", "quadrupole_coupling_size_MHz": 3.15, "highest_NQR_line_MHz": 2.4}, "N3": {"Vzz_1e21_V_per_m2": -4.15, "asymmetry": 0.08, "isotope": "14N", "quadrupole_coupling_size_MHz": 2.05, "highest_NQR_line_MHz": 1.58}, "N4": {"Vzz_1e21_V_per_m2": -6.8, "asymmetry": 0.06, "isotope": "14N", "quadrupole_coupling_size_MHz": 3.36, "highest_NQR_line_MHz": 2.57}, "N5": {"Vzz_1e21_V_per_m2": -6.19, "asymmetry": 0.06, "isotope": "14N", "quadrupole_coupling_size_MHz": 3.06, "highest_NQR_line_MHz": 2.34}, "N6": {"Vzz_1e21_V_per_m2": -5.19, "asymmetry": 0.08, "isotope": "14N", "quadrupole_coupling_size_MHz": 2.57, "highest_NQR_line_MHz": 1.97}, "H1": {"Vzz_1e21_V_per_m2": 3.49, "asymmetry": 0.13, "isotope": "2H", "quadrupole_coupling_size_MHz": 0.241, "highest_NQR_line_MHz": 0.189}, "H2": {"Vzz_1e21_V_per_m2": 3.85, "asymmetry": 0.11, "isotope": "2H", "quadrupole_coupling_size_MHz": 0.266, "highest_NQR_line_MHz": 0.207}, "H3": {"Vzz_1e21_V_per_m2": 4.12, "asymmetry": 0.1, "isotope": "2H", "quadrupole_coupling_size_MHz": 0.285, "highest_NQR_line_MHz": 0.221}, "H4": {"Vzz_1e21_V_per_m2": 4.12, "asymmetry": 0.1, "isotope": "2H", "quadrupole_coupling_size_MHz": 0.284, "highest_NQR_line_MHz": 0.221}, "H5": {"Vzz_1e21_V_per_m2": 3.56, "asymmetry": 0.05, "isotope": "2H", "quadrupole_coupling_size_MHz": 0.246, "highest_NQR_line_MHz": 0.187}, "H6": {"Vzz_1e21_V_per_m2": 3.81, "asymmetry": 0.11, "isotope": "2H", "quadrupole_coupling_size_MHz": 0.263, "highest_NQR_line_MHz": 0.205}, "H7": {"Vzz_1e21_V_per_m2": 3.55, "asymmetry": 0.11, "isotope": "2H", "quadrupole_coupling_size_MHz": 0.246, "highest_NQR_line_MHz": 0.191}, "H8": {"Vzz_1e21_V_per_m2": 3.34, "asymmetry": 0.13, "isotope": "2H", "quadrupole_coupling_size_MHz": 0.231, "highest_NQR_line_MHz": 0.181}, "H9": {"Vzz_1e21_V_per_m2": 3.36, "asymmetry": 0.07, "isotope": "2H", "quadrupole_coupling_size_MHz": 0.232, "highest_NQR_line_MHz": 0.178}, "H10": {"Vzz_1e21_V_per_m2": 3.5, "asymmetry": 0.06, "isotope": "2H", "quadrupole_coupling_size_MHz": 0.242, "highest_NQR_line_MHz": 0.185}, "H11": {"Vzz_1e21_V_per_m2": 3.98, "asymmetry": 0.1, "isotope": "2H", "quadrupole_coupling_size_MHz": 0.275, "highest_NQR_line_MHz": 0.213}, "H12": {"Vzz_1e21_V_per_m2": 3.9, "asymmetry": 0.13, "isotope": "2H", "quadrupole_coupling_size_MHz": 0.269, "highest_NQR_line_MHz": 0.211}, "H13": {"Vzz_1e21_V_per_m2": 3.62, "asymmetry": 0.14, "isotope": "2H", "quadrupole_coupling_size_MHz": 0.25, "highest_NQR_line_MHz": 0.196}, "H14": {"Vzz_1e21_V_per_m2": 3.94, "asymmetry": 0.11, "isotope": "2H", "quadrupole_coupling_size_MHz": 0.272, "highest_NQR_line_MHz": 0.212}, "H15": {"Vzz_1e21_V_per_m2": 3.67, "asymmetry": 0.12, "isotope": "2H", "quadrupole_coupling_size_MHz": 0.254, "highest_NQR_line_MHz": 0.198}, "H16": {"Vzz_1e21_V_per_m2": 3.82, "asymmetry": 0.13, "isotope": "2H", "quadrupole_coupling_size_MHz": 0.264, "highest_NQR_line_MHz": 0.207}, "H17": {"Vzz_1e21_V_per_m2": 4.13, "asymmetry": 0.13, "isotope": "2H", "quadrupole_coupling_size_MHz": 0.285, "highest_NQR_line_MHz": 0.223}}}, "ground_state": {"method": "r²SCAN+rVV10", "program": "dft", "energy_above_hull_meV_per_atom": 111, "magnetic_order": "none"}, "notes_on_the_results": {"notes": ["Where the asymmetry is near 1, Vzz's sign and axis say little.", "The remaining notes are on the crystal's structure and ground state.", "Its volume ends 6% smaller than in the measured structure from which it began."]}, "run_times": {"this_property": ["r²SCAN+rVV10 single point with electric field gradients (78 atoms, 60 k-points): 54 s on 16 vCPUs (AMD EPYC)."]}}